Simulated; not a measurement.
{"formula": "CaCrOTe2", "space_group": "C2/m", "property": "Bader charges", "method": {"name": "r²SCAN, with Bader's analysis of the density", "program": "our DFT code", "known_error": "In our tests on over 100 crystals, our DFT code's and VASP's mean charges of an element differed by 0.01 e in the median, and by about 0.3 e at most, in perchlorates, where our DFT code's match a calculation with all the electrons."}, "notes": ["Sites are numbered by element in the order of the structure's list, and are given only where an element's atoms differ by 0.05 e or more.", "A Bader charge is not an oxidation state: in a salt it's usually smaller, and in an alloy it also counts how the atoms share the space.", "Our own script averages the atoms' charges, and gives any maximum of the density on a bond between two like atoms of a non-metal or metalloid to those atoms.", "Electrons between the atoms, as in an electride, count as an atom's unless the density has a maximum there.", "The values leave out spin–orbit coupling.", "The remaining notes are on the crystal's structure and ground state.", "r²SCAN can give a metal moments that are too large, or that the real one lacks, and can choose the wrong order."], "values": {"mean_charges_e": {"Ca": 1.53, "Cr": 1.18, "O": -1.38, "Te": -0.66}, "charges_of_unlike_sites_e": {"Cr1": 0.98, "Cr2": 1.39, "Te1": -0.76, "Te2": -0.56}, "mean_basin_volumes_Å3": {"Ca": 13.1, "Cr": 11.4, "O": 14.3, "Te": 34.9}}, "structure": {"cell": {"a": 12.191, "b": 3.821, "c": 9.328, "beta": 92.49}, "sites": [["Ca", "4i", 0.2154, 0, 0.3578], ["Cr", "2a", 0, 0, 0], ["Cr", "2d", 0, 0.5, 0.5], ["O", "4i", 0.3457, 0, 0.5421], ["Te", "4i", 0.0564, 0, 0.7147], ["Te", "4i", 0.3499, 0, 0.9348]], "relaxed_in": "r²SCAN", "starting_structure": "a calculated one, made by putting other elements into a structure from the Materials Project or the Crystallography Open Database and relaxing it with the learned potential PET-OMat"}, "ground_state": {"method": "r²SCAN", "program": "our DFT code", "energy_above_hull_meV_per_atom": 204, "magnetic_order": "antiferromagnetic"}, "run_times": {"this_property": ["Our DFT code, r²SCAN single point with Bader charges (20 atoms, 216 k-points, spin-polarised): 61 s on 16 vCPUs (AMD EPYC)."]}}